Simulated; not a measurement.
{"formula": "Sr4AgAuN2", "space_group": "Amm2", "property": "relaxed structure and formation energy", "method": {"name": "r²SCAN", "program": "dft", "known_error": "On compounds other than oxides and halides in our tests, it missed measured formation enthalpies by 0.06 eV per atom and volumes by 1.6% on average. Its competing phases and elements may have used one too. Put on one zero, their energies agreed within 0.13 meV per atom in nine of ten, but about one magnetic run in fifty ended in another state."}, "notes": ["A learned potential took the relaxation's first steps, and DFT finished it. No distortion of lower symmetry was looked for, except any that an order of spins or orbitals brings, so the crystal may be unstable against one.", "The values with spin–orbit coupling rest on a further run, with no atom moved. All the others leave it out.", "The hull is built from a list of measured and predicted phases of these elements, in the same method. Most of those were relaxed by a learned potential and then loosely by DFT, which in a few left the potential's cell as it was.", "In our tests the cohesive energies of 22 transition metals missed by 0.4 eV per atom on average, and a compound carries its elements' errors in proportion.", "A label such as Sr1 counts that element's sites, in the structure's order.", "The formation energy is relative to fcc Sr (ferromagnetic in r²SCAN, unlike the real metal; the moments lower that metal by about 8 meV per Sr atom), fcc Ag, fcc Au and N₂ molecules.", "Our list of phases has no other structure of this formula, so none was compared."], "caution": "Some of these results are doubtful; see the notes after them.", "values": {"formation_energy_eV_per_atom": -0.643, "energy_above_hull_meV_per_atom": 5, "cohesive_energy_eV_per_atom": 3.52, "band_gap_eV": 0.0, "states_at_fermi_level_per_eV_per_atom": 0.05, "unenhanced_sommerfeld_coefficient_mJ_per_K2_per_mol_of_atoms": 0.11, "density_g_per_cm3": 5.96, "volume_Å3_per_atom": 23.81, "magnetic_order": "none", "formation_energy_with_spin_orbit_eV_per_atom": -0.634, "band_gap_with_spin_orbit_eV": 0.0, "states_at_fermi_level_with_spin_orbit_per_eV_per_atom": 0.05, "dimensions_of_bonding": 3, "is_polar": true, "nearest_neighbours_Å": {"Sr–N": 2.56, "Ag–Au": 2.98}, "neighbours": {"Sr1": "4 N (2 at 2.59 and 2 at 2.66 Å) and 1 Ag at 3.43 Å [SrN₄, with angles of 93, 96 and 161°]", "Sr2": "2 N at 2.56 Å (95° apart), 2 Ag at 3.28 Å and 4 Au at 3.47 Å", "Sr3": "2 N at 2.56 Å (95° apart), 2 Au at 3.27 Å and 4 Ag at 3.47 Å", "Sr4": "4 N (2 at 2.60 and 2 at 2.66 Å) and 1 Au at 3.43 Å [SrN₄, with angles of 93, 96 and 162°]", "Ag": "2 Au at 2.98 Å, 7 Sr (2 at 3.28, 1 at 3.43 and 4 at 3.47 Å) and 2 Ag at 3.77 Å", "Au": "2 Ag at 2.98 Å and 7 Sr (2 at 3.27, 1 at 3.43 and 4 at 3.47 Å)", "N1 and N2": "6 Sr at 2.56 to 2.66 Å [NSr₆ octahedron, angles 84 to 96°]"}, "shortest_distances_of_other_pairs_Å": {"Sr–Sr": 3.5, "Au–Au": 3.77}, "lowest_mixture_of_other_formulas": [{"formula": "Sr8AuN4", "space_group": "R-3m", "share_of_atoms": 0.372, "formation_energy_eV_per_atom": -0.71, "structure_is_from": "Alexandria"}, {"formula": "SrN", "space_group": "C2/m", "share_of_atoms": 0.255, "formation_energy_eV_per_atom": -0.679, "structure_is_from": "the Materials Project"}, {"formula": "SrAu", "space_group": "P2_1/m", "share_of_atoms": 0.193, "formation_energy_eV_per_atom": -0.822, "structure_is_from": "the Materials Project"}, {"formula": "Sr6Ag16N", "space_group": "Im-3m", "share_of_atoms": 0.18, "formation_energy_eV_per_atom": -0.285, "structure_is_by_analogy": true}], "energy_above_that_mixture_meV_per_atom": 5}, "structure": {"cell": {"a": 5.251, "b": 3.767, "c": 19.255}, "sites": [["Sr", "2a", 0, 0, 0], ["Sr", "2a", 0, 0, 0.1825], ["Sr", "2b", 0.5, 0, 0.3874], ["Sr", "2b", 0.5, 0, 0.5704], ["Ag", "2a", 0, 0, 0.8217], ["Au", "2b", 0.5, 0, 0.7485], ["N", "2a", 0, 0, 0.5926], ["N", "2b", 0.5, 0, 0.9776]], "relaxed_in": "r²SCAN", "before_relaxation": {"source": "a calculated one from the Open Quantum Materials Database", "space_group": "Amm2", "cell": {"a": 5.291, "b": 3.775, "c": 19.308}, "sites": [["Sr", "2a", 0, 0, 0], ["Sr", "2a", 0, 0, 0.1825], ["Sr", "2b", 0.5, 0, 0.3883], ["Sr", "2b", 0.5, 0, 0.5714], ["Ag", "2a", 0, 0, 0.8226], ["Au", "2b", 0.5, 0, 0.7484], ["N", "2a", 0, 0, 0.5925], ["N", "2b", 0.5, 0, 0.9786]]}}, "notes_on_the_results": {"notes": ["The states at the Fermi level are averaged over about 0.1 eV. Its bands overlap so little that this average may be what gives it most of them, so they and the Sommerfeld coefficient are only rough.", "Through their 4 N, Sr1 and Sr4 each share edges with 5 Sr, and corners with 10 Sr (Sr–N–Sr 93 to 179°). Through their 2 N, Sr2 and Sr3 each share an edge with 1 Sr, and corners with 8 Sr (Sr–N–Sr 95 to 179°). That count leaves out Ag and Au.", "No moments survive from a start with parallel spins.", "Any gap is under 0.05 eV, as the valence and conduction bands touch or nearly do. They are at most 0.02 eV apart.", "With spin–orbit coupling it has no gap, as the valence and conduction bands touch.", "Its bands, in r²SCAN, touch or overlap only slightly, and that functional can close a real gap."]}, "run_times": {"relaxation_and_ground_state": ["The learned potential PET-MAD, first guess at the structure, which DFT may not use (8 atoms): 13 s on 4 vCPUs (AMD EPYC).", "r²SCAN single point, 5 runs (8 atoms): from 15 s (160 k-points, light settings) to 32 s (450 k-points) on 4 vCPUs (AMD EPYC), summing to 1.9 min.", "r²SCAN relaxation (8 atoms, 120 k-points, 5 steps): 31 s on 4 vCPUs (AMD EPYC).", "r²SCAN single point with band energies, 4 runs (8 atoms, 120 k-points): from 24 s (bands at 45 k-points) to 36 s (bands at 124 k-points) on 4 vCPUs (AMD EPYC), summing to 1.9 min.", "r²SCAN single point with band energies (8 atoms, 120 k-points, bands at 670 k-points): 34 s on 16 vCPUs (AMD EPYC).", "r²SCAN single point with density of states (8 atoms, 120 k-points, 960-point k-mesh for the density of states): 13 s on 16 vCPUs (AMD EPYC).", "r²SCAN+SOC single point with density of states (8 atoms, 120 k-points, 960-point k-mesh for the density of states): 87 s on 16 vCPUs (AMD EPYC).", "r²SCAN+SOC single point with band energies (8 atoms, 120 k-points, bands at 13 k-points): 17 s on 16 vCPUs (AMD EPYC).", "Together these used 58 vCPU-minutes."]}}